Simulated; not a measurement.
{"formula": "Sr4RhTaO8", "space_group": "Cmmm", "property": "electric field gradients and quadrupole couplings", "method": {"name": "r²SCAN", "program": "dft", "known_error": "In our tests on 74 crystals, 83 quadrupole couplings of various elements lay typically 10% from the measured ones, and within 25% four times in five, though small ones can be far off."}, "notes": ["The gradients are for atoms at rest. Vzz is the tensor's principal value of largest size. A coupling is the size of eQVzz/h, for the isotope's tabulated quadrupole moment Q (Stone, IAEA, INDC(NDS)-0833, 2021). A site's number counts its element's sites in the structure's order.", "Spin–orbit coupling is left out, which can move the gradients at and beside Ta. In our tests it moved some heavy elements' by next to nothing, and Bi's in Bi₂Se₃ by over half.", "The remaining notes are on the crystal's structure and ground state.", "In our tests on compounds of Rh, Ir, Pd, Pt or Au with oxygen or a halogen, the gap in r²SCAN was typically 30 to 50% narrower than HSE06's, which may itself be too wide."], "structure": {"cell": {"a": 5.574, "b": 12.697, "c": 5.568}, "sites": [["Sr", "4i", 0, 0.3524, 0], ["Sr", "4j", 0, 0.1453, 0.5], ["Rh", "2a", 0, 0, 0], ["Ta", "2c", 0.5, 0, 0.5], ["O", "4i", 0, 0.1642, 0], ["O", "4j", 0, 0.34, 0.5], ["O", "8o", 0.2529, 0, 0.2539]], "relaxed_in": "r²SCAN", "starting_structure": "a guess, made by putting other elements into another crystal's structure, and relaxing or resizing it with learned potentials"}, "values": {"sites": {"Sr1": {"Vzz_1e21_V_per_m2": -4.82, "asymmetry": 0.42, "isotope": "87Sr", "quadrupole_coupling_size_MHz": 35.6, "highest_NQR_line_MHz": 5.84}, "Sr2": {"Vzz_1e21_V_per_m2": -4.02, "asymmetry": 0.56, "isotope": "87Sr", "quadrupole_coupling_size_MHz": 29.6, "highest_NQR_line_MHz": 4.81}, "Rh": {"Vzz_1e21_V_per_m2": -3.45, "asymmetry": 0.07}, "Ta": {"Vzz_1e21_V_per_m2": 7.01, "asymmetry": 0.13, "isotope": "181Ta", "quadrupole_coupling_size_MHz": 537, "highest_NQR_line_MHz": 115}, "O1": {"Vzz_1e21_V_per_m2": 7.11, "asymmetry": 0.07, "Vzz_axis": "along b (towards a neighbouring Rh)", "isotope": "17O", "quadrupole_coupling_size_MHz": 4.4, "highest_NQR_line_MHz": 1.32}, "O2": {"Vzz_1e21_V_per_m2": 0.22, "asymmetry": 0.3, "Vzz_axis": "along a", "isotope": "17O", "quadrupole_coupling_size_MHz": 0.135, "highest_NQR_line_MHz": 0.04}, "O3": {"Vzz_1e21_V_per_m2": 6.08, "asymmetry": 0.09, "Vzz_axis": "along its bonds to Rh and Ta", "isotope": "17O", "quadrupole_coupling_size_MHz": 3.76, "highest_NQR_line_MHz": 1.13}}}, "ground_state": {"method": "r²SCAN", "program": "dft", "energy_above_hull_meV_per_atom": 0, "magnetic_order": "none"}, "notes_on_the_results": {"notes": ["By Löwdin's projections, O1's p orbital along the axis of Vzz holds 1.53 electrons, and the two across it 1.72 each on average; O2's p orbital along the axis of Vzz holds 1.67 electrons, and the two across it 1.66 each on average; O3's p orbital along the axis of Vzz holds 1.55 electrons, and the two across it 1.71 each on average. These counts move charge from anions to cations, so they compare only between sites with like neighbours, and to about 0.03 electron. In our tests an imbalance of under 0.2 electron followed the gradient poorly."]}, "run_times": {"this_property": ["r²SCAN single point with electric field gradients (14 atoms, 200 k-points): 12 s on 4 vCPUs (AMD EPYC).", "r²SCAN single point (14 atoms, 200 k-points): 20 s on 4 vCPUs (AMD EPYC).", "Together these used 2.1 vCPU-minutes."]}}